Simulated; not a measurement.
{"formula": "MgVTeO6", "space_group": "P-31c", "property": "refractive index and optical absorption", "method": {"name": "r²SCAN by independent particles, moved to HSE06's gap, without excitons, local fields, phonons or spin–orbit coupling", "program": "dft", "known_error": "We have no test on magnets, and in our tests on 54 other crystals with direct gaps over 1.2 eV, it missed the refractive index measured below the gap by 3% on average."}, "notes": ["The onsets share the error of HSE06's gap. In our tests on seven magnetic oxides of Ti or V, HSE06's gap was 0.9 to 2.2 eV wider than the measured one.", "Coordinates of k are in the reciprocal axes of the conventional cell.", "The remaining notes are on the crystal's structure and ground state.", "r²SCAN can choose the wrong magnetic order, or give one to a crystal that really has none."], "caution": "Some of these results are doubtful; see the notes after them.", "values": {"refractive_index_at_long_wavelengths": 2.08, "electronic_permittivity": 4.33, "refractive_index_at_589_nm": 2.2, "refractive_index_at_589_nm_by_polarisation": {"across c": 2.32, "along c": 1.93}, "birefringence_at_long_wavelengths": 0.345, "birefringence_at_589_nm": 0.515, "abbe_number": 7.4, "onset_of_direct_absorption_at_1_per_μm_eV": 2.9, "onset_above_band_gap_eV": 0.19, "onset_of_direct_absorption_at_10_per_μm_eV": 2.94, "direct_absorption_at_589_nm_per_μm": 0, "efficiency_of_an_ideal_solar_cell_0.5_μm_thick_by_direct_absorption_percent": 4.8}, "structure": {"cell": {"a": 5.038, "c": 9.031}, "sites": [["Mg", "2b", 0, 0, 0], ["V", "2c", "1/3", "2/3", 0.25], ["Te", "2d", "2/3", "1/3", 0.25], ["O", "12i", 0.0006, 0.3556, 0.6347]], "relaxed_in": "r²SCAN", "starting_structure": "a calculated one from the Alexandria database"}, "ground_state": {"method": "r²SCAN", "program": "dft", "energy_above_hull_meV_per_atom": 81, "magnetic_order": "ferromagnetic", "kind_of_order_is_decided_in_this_method": false}, "notes_on_the_results": {"notes": ["Every transition is moved up by 2.14 eV, which makes the least direct gap 2.90 eV, as in HSE06. The band gap in HSE06 is 2.71 eV, and without phonons nothing is absorbed between the two.", "The transition across r²SCAN's least direct gap, at a point near k = (0.24, 0, 0), is weak: its Kane energy 2|p|²/m is 0.15 eV, as a mean over polarisations (0.23 across c and 0.00 along c). No transition at that point up to 3.0 eV higher has a mean Kane energy of 1 eV. But absorption is strong just above that gap, so the transition across the least direct gap doesn't describe the edge.", "Some polarisation reaches 1 per μm at 2.90 eV, and at 3.03 eV all of them do, a spread of 0.14 eV. By axis, it is first reached at 2.90 eV across c and 3.02 eV along c.", "Up to 10 eV, the mean ε₂, smoothed by 0.1 eV, has peaks of 5.0 at 3.1 eV, 3.3 at 6.1 eV and 5.0 at 9.2 eV.", "Sunlight (AM1.5G) offers 3.9 mA/cm² above the band gap of 2.71 eV, of which a film 500 nm thick on a mirror, with no reflection at its front, absorbs 2.2 by direct transitions. With only the radiative loss of a perfect absorber with that gap, a film's efficiency would be 4.8%. That is as uncertain as the absorption near the edge.", "The shift exceeds the gap that it corrects, so the strength of the absorption near the edge is uncertain. Where that absorption is strong, the index is uncertain too, even at long wavelengths. In a magnet one shift for all transitions is crude, and those within an ion's own shell, which colour many such crystals, are missing. Its magnetic order, with its orbitals, has less symmetry than the given structure, and so adds to any difference between polarisations. Domains, or warmth, would average that part out. If p, d or f levels of Te form a band edge, spin–orbit coupling mixes them, which can brighten a weak or forbidden transition, though not one that parity forbids, and can shrink the spread between polarisations.", "The order of its spins splits polarisations that the given structure makes alike, so the spread of the onsets is unsure, and the birefringence may owe something to that order.", "The remaining notes are on the crystal's structure and ground state.", "The magnetic order is undecided, since the lowest states are too close to rank with confidence.", "The gap depends on the order: in r²SCAN and on the same k-points, another state, with opposed spins and no net moment, has a gap that is 0.05 eV wider.", "A distortion to a lower symmetry strains the crystal by up to 2.0% and shifts atoms by up to 0.05 Å, which is averaged out in the structure that is given.", "Without a U, the gap in r²SCAN of a compound with moments on an open d shell can be several times too narrow."]}, "run_times": {"this_property": ["HSE06 single point with band energies (18 atoms, 45 k-points, bands at 13 k-points, spin-polarised): 49 s on 16 vCPUs (AMD EPYC).", "r²SCAN single point with independent-particle optics (18 atoms, 180 k-points, 90-point k-mesh for the optics, 133 bands, k·p interpolation between the k-points, spin-polarised): 38 s on 16 vCPUs (AMD EPYC).", "r²SCAN single point with independent-particle optics (18 atoms, 180 k-points, 1 k-point for the optics, 33 empty bands, spin-polarised): 31 s on 16 vCPUs (AMD EPYC).", "Together these used 31 vCPU-minutes."]}}